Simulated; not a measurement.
{"formula": "Ca3SnO", "space_group": "Pm-3m", "property": "point defect", "of": {"defect": "Ca vacancy"}, "method": {"name": "r²SCAN supercell at one k-point, searched from several starting structures in PBEsol, corrected for its size, and set against HSE06's band edges", "program": "VASP 6.6.1, with our DFT code for the band edges and the permittivity, and pydefect 0.10.1 for the correction", "known_error": "This sort of defect wasn't checked systematically, but donors' levels deeper than 0.1 eV were 0.4 eV from measured ones on average, and anion vacancies' 0.6 eV; formation energies were 0.5 eV off for Schottky and Frenkel pairs, nearly all in halides, and a like calculation of neutral oxygen vacancies was 0.8 eV off."}, "notes": ["Charges from +2 to −2 were calculated, in a supercell of 50 atoms whose images lie 10.8 Å apart. There, at one mean-value k-point, away from Γ, VASP relaxed 19 defect structures with PBEsol, and then, with r²SCAN, the best at each charge that the defect held. A relaxation stops, often at its first step in the second functional, once it is predicted to gain under 4 meV more in the first or 8 meV in the second, and that gain is counted. One that runs out of steps may have up to 50 meV left. The size correction (after Kumagai and Oba) uses a static permittivity of 26, from our DFT code's perturbation theory with r²SCAN. That functional gives this crystal a direct gap of only 0.14 eV, so the permittivity is a rough one, from a coarse k-mesh that avoids the points of high symmetry.", "At a charge of 0 or above, the vacancy's holes can bond the anions around it in many ways. So further starting structures brought those anions together, or moved one towards the empty site. The most promising new structures, if any, were also relaxed in r²SCAN, and count where it finds them clearly lower. A still lower one isn't ruled out.", "O₂ is taken as no richer than at 1000 K and 1 bar, and all else is at 0 K.", "The values leave out spin–orbit coupling.", "The remaining notes are on the crystal's structure and ground state.", "With spin–orbit coupling a gap in r²SCAN is usually too narrow, so it needn't be nearer the real one than the gap without."], "caution": "Some of these results are doubtful; see the notes after them.", "structure": {"cell": {"a": 4.817}, "sites": [["Ca", "3c", 0, 0.5, 0.5], ["Sn", "1a", 0, 0, 0], ["O", "1b", 0.5, 0.5, 0.5]], "relaxed_in": "r²SCAN", "starting_structure": "a measured one from the Crystallography Open Database"}, "values": {"host_band_gap_eV": 0.37, "stable_charges": [0, -1, -2], "transition_levels": [{"charges": "0/-1", "above_valence_band_eV": 0.0, "below_conduction_band_eV": 0.37, "kind": "shallow acceptor"}, {"charges": "-1/-2", "above_valence_band_eV": 0.01, "below_conduction_band_eV": 0.35, "kind": "shallow acceptor"}], "formation_energy_with_fermi_level_at_valence_band_top_eV": {"0": 0.82, "-1": 0.83, "-2": 0.84}, "formation_energy_with_fermi_level_in_mid_gap_eV": 0.47, "growth_for_these_energies": {"favours_the_defect": "most", "chemical_potentials_from_elements_at_0_K_eV": {"Ca": -1.1}, "in_equilibrium_with": ["solid CaO from the Materials Project", "solid CaSn from the Materials Project"]}, "opposite_growth": {"chemical_potentials_from_elements_at_0_K_eV": {"Ca": 0.0}, "in_equilibrium_with": ["elemental Ca"], "adds_to_formation_energy_eV": 1.1}}, "ground_state": {"method": "r²SCAN", "program": "our DFT code", "energy_above_hull_meV_per_atom": 0, "magnetic_order": "none"}, "notes_on_the_results": {"notes": ["Aligned by the mean electrostatic potential, HSE06's valence-band top lies 0.14 eV below r²SCAN's, and its conduction-band bottom 0.09 eV above r²SCAN's, whose gap is 0.14 eV with the supercell's settings. Unless it is said below, a deep level stays put while those edges move, so its depth changes by that edge's shift.", "The level (0/−1) is shallow: no deeper state of its hole was found by a search that began in PBEsol, and a hydrogen-like model with a calculated band mass of 0.19 free-electron masses binds it by under 0.01 eV. The level (−1/−2) is shallow: no deeper state of its hole was found by a search that began in PBEsol, and a hydrogen-like model with a calculated band mass of 0.19 free-electron masses binds it by roughly 0.015 eV.", "At a charge of −2, its 2 nearest O (at first 2.41 Å away) move about 0.2 Å outwards.", "With the Fermi level at the valence-band top, the formation energy is 5.07 eV at a charge of +2 and 5.16 eV at +1. By these runs those charges are never stable, and in a larger cell the defect may not keep them.", "The remaining notes are on the crystal's structure and ground state.", "In r²SCAN, a gap as narrow as this crystal's is often half the real one, or less."]}, "run_times": {"this_property": ["Our DFT code, HSE06 single point (5 atoms, 128 k-points): 9 s on 16 vCPUs (AMD EPYC).", "Our DFT code, HSE06 single point with band energies, 4 runs (5 atoms, 128 k-points, bands at 2 k-points): 16 to 19 s each on 16 vCPUs (AMD EPYC), summing to 69 s.", "Our DFT code, r²SCAN single point with band energies (5 atoms, 256 k-points, bands at 4 k-points): 5 s on 4 vCPUs (AMD EPYC).", "Our DFT code, r²SCAN DFPT permittivity and Born charges with their ground state (5 atoms, 5×5×5 k-mesh): 31 s on 4 vCPUs (AMD EPYC).", "Our DFT code, r²SCAN DFPT Γ-point phonons with their ground state (5 atoms, 5×5×5 k-mesh): 1.7 min on 4 vCPUs (AMD EPYC).", "pydefect, finite-size charge corrections, 14 runs: 2 to 3 s each on 4 vCPUs (AMD EPYC), summing to 29 s.", "Its runs, timed or not, include those on the perfect crystal, and any on an element, but not those behind its hull of competing phases."]}}